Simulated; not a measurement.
{"formula": "Ba2RhPt4Sb3", "space_group": "P-4m2", "property": "Mössbauer parameters", "of": {"nucleus": "121Sb"}, "method": {"name": "r²SCAN", "program": "dft", "known_error": "In our tests its isomer shifts missed 16 measured ones by 0.5 mm/s on average, and its quadrupole couplings missed 83 measured ones of various elements, three of them Sb's, by 10% in the median."}, "notes": ["The parameters are for atoms at rest. Velocities are for the γ ray of 37.13 keV. The coupling is eQVzz, for the ground level's tabulated quadrupole moment Q of −543 mb (Stone, IAEA, INDC(NDS)-0833, 2021). A site's number counts its element's sites in the structure's order.", "The hyperfine field rests on the calculated magnetic order, leaves out its orbital and dipolar parts, and isn't given as a value. At Sb in Pd₂MnSb it was 15% too large (Phys. Rev. C 13, OSTI 7362589).", "The isomer shift is against InSb, from the density at the nucleus by a straight line that is fitted to the measured shifts of 16 sites. In our tests that line put InSb itself at +0.47 mm/s, and not at zero. How well it ranks similar crystals hasn't been tested.", "Spin–orbit coupling is left out, which can move the gradients at and beside Pt and Sb. In our tests it moved some heavy elements' by next to nothing, and Bi's in Bi₂Se₃ by over half.", "The gradients are those of the magnetic state, whose order, uneven filling of the orbitals or slight distortion can give a site a gradient or an asymmetry that the structure's symmetry forbids.", "The remaining notes are on the crystal's structure and ground state.", "The magnetic orders were compared without spin–orbit coupling, which is strong on Rh, and can change which is lowest.", "r²SCAN can give a metal moments that are too large, or that the real one lacks, and can choose the wrong order."], "caution": "Some of these results are doubtful; see the notes after them.", "values": {"sites": {"Sb1": {"isomer_shift_mm_per_s": 0.94, "quadrupole_coupling_mm_per_s": 2.93, "Vzz_1e21_V_per_m2": -6.69, "asymmetry": 0, "Vzz_axis": "along c", "contact_hyperfine_field_T": null}, "Sb2": {"isomer_shift_mm_per_s": 1.24, "quadrupole_coupling_mm_per_s": -0.15, "Vzz_1e21_V_per_m2": 0.35, "asymmetry": 0.75, "Vzz_axis": "along c (towards a neighbouring Pt)", "contact_hyperfine_field_T": null}}, "mean_isomer_shift_mm_per_s": 1.14}, "structure": {"cell": {"a": 4.703, "c": 10.55}, "sites": [["Ba", "2g", 0, 0.5, 0.2456], ["Rh", "1a", 0, 0, 0], ["Pt", "1c", 0.5, 0.5, 0.5], ["Pt", "1d", 0, 0, 0.5], ["Pt", "2g", 0, 0.5, 0.8817], ["Sb", "1b", 0.5, 0.5, 0], ["Sb", "2g", 0, 0.5, 0.6262]], "relaxed_in": "r²SCAN", "starting_structure": "a calculated one from the Alexandria database"}, "ground_state": {"method": "r²SCAN", "program": "dft", "energy_above_hull_meV_per_atom": 95, "magnetic_order": "ferromagnetic"}, "notes_on_the_results": {"notes": ["At Sb1 the calculation gives a contact hyperfine field of +5.1 T, counted as positive along the crystal's net spin moment.", "At Sb2, a coarser mesh of k-points changes the quadrupole coupling by 0.03 mm/s.", "At Sb2 the calculation gives a contact hyperfine field of +3.7 T, counted as positive along the crystal's net spin moment.", "By Löwdin's projections, Sb1's valence shell holds 1.55 s and 3.45 p electrons, of which the p orbital along the axis of Vzz holds 1.17 electrons, and the two across it 1.14 each on average; Sb2's valence shell holds 1.56 s and 3.39 p electrons, of which the p orbital along the axis of Vzz holds 1.13 electrons, and the two across it 1.13 each on average. These counts move charge from anions to cations, so they compare only between sites with like neighbours, and to about 0.03 electron. In our tests an imbalance of under 0.2 electron followed the gradient poorly. In a few test crystals an s electron was worth about −19 mm/s of shift, and a p electron +1."]}, "run_times": {"this_property": ["r²SCAN single point with electric field gradients, 2 runs (10 atoms, spin-polarised): 3.1 min (784 k-points) and 4.1 min (1,690 k-points) on 16 vCPUs (Intel Xeon).", "r²SCAN single point (10 atoms, 512 k-points, spin-polarised): 83 s on 16 vCPUs (Intel Xeon).", "Together these used 2.3 vCPU-hours."]}}